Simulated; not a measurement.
{"formula": "Ni2B", "space_group": "I4/mcm", "property": "vacancy", "of": {"defect": "B vacancy", "charge": 0}, "method": {"name": "r²SCAN supercell, relaxed in a fixed cell", "program": "dft", "known_error": "In 25 pure metals the vacancy's energy was 0.3 eV from the measured one on average and up to 1.1 eV off; no alloy or metallic compound was checked, and of magnetic compounds only two oxides, whose O vacancies were 0.3 and 0.9 eV too high."}, "notes": ["It is in a supercell of 96 atoms that repeats every 9.9 Å.", "In the compound the chemical potential of B is at most its element's, and wherever it is lower, the vacancy costs less by as much."], "caution": "The crystal's structure or ground state is in some doubt; see the notes after the results.", "values": {"formation_energy_with_its_atom_put_in_its_element_eV": 1.35, "the_same_with_no_atom_moved_eV": 1.42, "element_as": "α-rhombohedral B (space group R-3m)", "change_of_net_moment_muB": 0.0}, "structure": {"cell": {"a": 4.927, "c": 4.215}, "sites": [["Ni", "8h", 0.169, 0.669, 0], ["B", "4a", 0, 0, 0.25]], "relaxed_in": "r²SCAN", "starting_structure": "a measured one from the Crystallography Open Database"}, "ground_state": {"method": "r²SCAN", "program": "dft", "energy_above_hull_meV_per_atom": 0, "magnetic_order": "none"}, "notes_on_the_results": {"notes": ["Relaxing moves the nearest atoms: 2 B by 0.03 Å inwards on average; 8 Ni by 0.01 Å inwards on average.", "A learned potential (PET-OMat) gave DFT its first guess, and found no other low minimum by pushing the atoms around this vacancy.", "The remaining notes are on the crystal's structure and ground state.", "Learned potentials relaxed some other structures of this formula and put them higher, and DFT didn't calculate them, so one may still be lower."]}, "run_times": {"this_property": ["The learned potential PET-OMat, relaxations of a supercell with a vacancy (95 atoms, 1 defect position): 34 s on 16 vCPUs (Intel Xeon).", "r²SCAN relaxation in a fixed cell, 2 runs (3×3×3 k-mesh, 4 steps): 79 s (95 atoms) and 83 s (96 atoms) on 16 vCPUs (AMD EPYC).", "r²SCAN single point, 5 runs: from 26 s (6 atoms, 3,200 k-points) to 4.9 min (95 atoms, 200 k-points) on 16 vCPUs (AMD EPYC), summing to 10 min.", "r²SCAN single point (6 atoms, 432 k-points): 6 s on 4 vCPUs (AMD EPYC).", "Together these used 3.7 vCPU-hours.", "Its runs, timed or not, include those on the perfect crystal, but not any shared ones behind its element's energy."]}}